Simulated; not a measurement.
{"material": "amorphous Ba₂Sc₂O₅ on GaN", "family": "amorphous insulators on GaN and silicon carbide", "design": {"channel": "GaN", "host": "Ba", "guest": "Sc", "share": 0.5, "nitrogen": 0}, "what": "one cell of amorphous Ba₂Sc₂O₅", "formula": "Ba22Sc22O55", "method": "Quenched from the melt with the learned potential PET-MAD, which also gave the vibrations, and relaxed with its cell in r²SCAN (our DFT code). The gap with vibrations is from one snapshot, so its difference from the gap at rest is noisy. A gap is at Γ. It passes over one filled level for every 20 anions, and up to as many empty ones that are spread over fewer than ten atoms. Our DFT code is version 0.2.0, and VASP is version 6.6.1, in our patched build r10. PET-MAD gives forces in two ways, as the gradient of its energy and by a quicker direct prediction, which needn't agree with it. This cell was quenched with the gradient, and the glasses in the method's own check against measurements with the direct forces. The optical permittivity is from r²SCAN in VASP.", "check_against_measurements": {"summary": "Barriers for holes were compared with 18 photoemission values from three groups, mostly of simple oxides on GaN. A change of insulator within one group's values was 0.63 eV off, against 1.03 eV for predicting no change, but among the metal oxides alone it was hardly better than predicting no change. Barriers for electrons failed the same check (1.6 eV off, no better than no change), and oxynitrides, the interface's own dipole and the other properties are unchecked.", "properties": {"barrier for holes": {"bar": "missed, with an error in a change of 0.63 eV, where 0.5 was allowed and predicting no change gives 1.03", "least_change_taken_as_resolved": "0.65 eV"}}, "failed": {"barrier for electrons": "an error in a change of 1.63 eV, against a bar of 0.50 and 1.60 for predicting no change"}}, "known_limit": "Against 12 measured cases on GaN and SiC, ten of this method's conduction edges were within about 0.8 eV, as often high as low. MgO's was about 3 eV too low, and that of an oxide of Al and Ti 1.5 eV too high. So a change in the barrier for electrons between insulators was no better than predicting none.", "caveats": ["By our own rule, a cell is partly crystallised if its cations' strongest Bragg peak is over half a perfect crystal's. Glassy ones have 0.15 to 0.4 of it, and some lie between.", "The hybrid's gaps of these glasses can miss those of real films by about 2 eV either way. Silica's is 9.9 eV against a measured 8.9 (Afanas'ev and Stesmans, 2000), and MgO's barriers on GaN are 2.3 eV for holes and 0.1 for electrons, against a measured 1.2 and 2.8 (Supardan and colleagues, 2019)."], "quench_ps": 13.8, "partly_crystallised": false, "density_g_cm3": 4.495, "optical_permittivity_zz": 3.641, "gap_ev": {"r2scan": 3.389, "hse06": 4.303, "dielectric_dependent_pbe0": 5.244, "dielectric_dependent_pbe0_with_vibrations": 5.032}, "cations": {"Ba": {"anions_around": 5.409, "median_bond_angstrom": 2.716}, "Sc": {"anions_around": 4.909, "median_bond_angstrom": 2.046}}, "largest_force_left_ev_angstrom": 0.069, "structure_from_learned_potential": {"lattice_angstrom": [[12.2, 0.0, 0.0], [0.0, 12.2, 0.0], [0.0, 0.0, 12.2]], "sites_fractional": [["O", 0.0081, 0.3016, 0.7154], ["Ba", 0.3173, 0.2243, 0.2855], ["Ba", 0.2045, 0.7791, 0.1776], ["O", 0.912, 0.8746, 0.9617], ["O", 0.3144, 0.85, 0.5598], ["Sc", 0.0881, 0.1744, 0.7773], ["O", 0.4411, 0.8504, 0.903], ["Ba", 0.3408, 0.9626, 0.7564], ["Sc", 0.8433, 0.6113, 0.8722], ["O", 0.4267, 0.1217, 0.8792], ["Ba", 0.8021, 0.0648, 0.6926], ["O", 0.091, 0.1008, 0.3993], ["O", 0.8179, 0.1387, 0.1677], ["O", 0.4464, 0.4321, 0.5569], ["O", 0.9217, 0.5926, 0.732], ["Ba", 0.8074, 0.4097, 0.6707], ["O", 0.4388, 0.6508, 0.6386], ["O", 0.6349, 0.2742, 0.2722], ["Ba", 0.1069, 0.959, 0.5496], ["O", 0.7254, 0.8381, 0.1029], ["Sc", 0.3476, 0.2602, 0.9114], ["Ba", 0.3256, 0.679, 0.9213], ["O", 0.5879, 0.4131, 0.034], ["O", 0.323, 0.3116, 0.0648], ["Sc", 0.6768, 0.8614, 0.255], ["O", 0.6496, 0.9384, 0.6177], ["O", 0.1724, 0.4116, 0.1984], ["O", 0.2001, 0.5205, 0.0085], ["Sc", 0.1399, 0.5015, 0.3375], ["Sc", 0.2505, 0.7661, 0.4323], ["Ba", 0.9205, 0.7602, 0.1548], ["Sc", 0.1466, 0.2874, 0.072], ["O", 0.4236, 0.3533, 0.8044], ["O", 0.4928, 0.5646, 0.867], ["O", 0.5119, 0.58, 0.3993], ["O", 0.1467, 0.6952, 0.5486], ["O", 0.5768, 0.9935, 0.2229], ["Ba", 0.8351, 0.3891, 0.3286], ["O", 0.3656, 0.8023, 0.3154], ["O", 0.6686, 0.7044, 0.5319], ["O", 0.0531, 0.9269, 0.1631], ["Sc", 0.3141, 0.4681, 0.124], ["Ba", 0.9734, 0.0605, 0.0326], ["O", 0.1911, 0.1223, 0.6662], ["Sc", 0.5915, 0.4246, 0.8591], ["Ba", 0.0924, 0.4718, 0.8165], ["Ba", 0.3399, 0.2566, 0.6078], ["O", 0.4382, 0.1677, 0.4593], ["Sc", 0.6586, 0.1316, 0.1886], ["Sc", 0.3754, 0.4747, 0.4168], ["O", 0.2387, 0.3811, 0.4298], ["Ba", 0.6121, 0.2759, 0.485], ["O", 0.0018, 0.3646, 0.044], ["O", 0.0054, 0.4706, 0.4212], ["Sc", 0.1449, 0.0205, 0.2631], ["Sc", 0.421, 0.5077, 0.7233], ["O", 0.7536, 0.4803, 0.8839], ["O", 0.1225, 0.1592, 0.1572], ["O", 0.5952, 0.1591, 0.0464], ["O", 0.3018, 0.0178, 0.2296], ["Sc", 0.741, 0.8552, 0.5148], ["Ba", 0.4677, 0.9654, 0.4185], ["O", 0.9916, 0.0481, 0.7994], ["Sc", 0.7557, 0.8789, 0.9511], ["O", 0.1461, 0.8643, 0.3622], ["Ba", 0.605, 0.6407, 0.0433], ["O", 0.4197, 0.4222, 0.2581], ["Ba", 0.8805, 0.0756, 0.3607], ["Ba", 0.5782, 0.78, 0.7401], ["Sc", 0.2676, 0.7033, 0.6567], ["Ba", 0.003, 0.8302, 0.7866], ["Ba", 0.0563, 0.2811, 0.5092], ["Ba", 0.9433, 0.6575, 0.5159], ["O", 0.2789, 0.6026, 0.3599], ["O", 0.2652, 0.5565, 0.7422], ["O", 0.9592, 0.6069, 0.9897], ["Sc", 0.6781, 0.6266, 0.3561], ["Ba", 0.4385, 0.9838, 0.0707], ["O", 0.7335, 0.7346, 0.8782], ["O", 0.6731, 0.2651, 0.8262], ["Sc", 0.5773, 0.5652, 0.5566], ["O", 0.7155, 0.4915, 0.4695], ["O", 0.6944, 0.0093, 0.8692], ["O", 0.1798, 0.2406, 0.904], ["O", 0.0684, 0.611, 0.2228], ["Ba", 0.7932, 0.3177, 0.0092], ["Sc", 0.5947, 0.1375, 0.8896], ["O", 0.5827, 0.7293, 0.2529], ["O", 0.2105, 0.7995, 0.7756], ["O", 0.6081, 0.4797, 0.6963], ["Sc", 0.0586, 0.5164, 0.0873], ["O", 0.6892, 0.5153, 0.2272], ["O", 0.3884, 0.6219, 0.126], ["Sc", 0.4345, 0.6662, 0.2793], ["Sc", 0.574, 0.4044, 0.1941], ["O", 0.7153, 0.9555, 0.3881], ["O", 0.7927, 0.7442, 0.3364], ["O", 0.8305, 0.2377, 0.4879], ["O", 0.893, 0.8842, 0.5793]]}, "structure_after_r2scan": {"lattice_angstrom": [[12.262, 0.073, 0.019], [0.073, 12.086, -0.23], [0.019, -0.23, 12.195]], "sites_fractional": [["O", 0.0114, 0.3076, 0.7185], ["Ba", 0.3165, 0.2299, 0.2846], ["Ba", 0.2043, 0.7639, 0.1744], ["O", 0.9124, 0.8691, 0.9606], ["O", 0.3047, 0.8479, 0.5621], ["Sc", 0.088, 0.1787, 0.7793], ["O", 0.4324, 0.8554, 0.9057], ["Ba", 0.3301, 0.9627, 0.7584], ["Sc", 0.8436, 0.6121, 0.8758], ["O", 0.4289, 0.1218, 0.8838], ["Ba", 0.7992, 0.0705, 0.6971], ["O", 0.0874, 0.1019, 0.3982], ["O", 0.8226, 0.1313, 0.1775], ["O", 0.4491, 0.4336, 0.5524], ["O", 0.9259, 0.6004, 0.7362], ["Ba", 0.8121, 0.4118, 0.6634], ["O", 0.4394, 0.6534, 0.6429], ["O", 0.6347, 0.2736, 0.2726], ["Ba", 0.1027, 0.9621, 0.5485], ["O", 0.7318, 0.835, 0.1077], ["Sc", 0.3512, 0.2644, 0.9071], ["Ba", 0.3289, 0.6783, 0.9194], ["O", 0.591, 0.4117, 0.0273], ["O", 0.3261, 0.3163, 0.0621], ["Sc", 0.672, 0.862, 0.2558], ["O", 0.6513, 0.9426, 0.6237], ["O", 0.172, 0.411, 0.2001], ["O", 0.1958, 0.5315, 0.0187], ["Sc", 0.1385, 0.5021, 0.3435], ["Sc", 0.2477, 0.7651, 0.4294], ["Ba", 0.9225, 0.764, 0.16], ["Sc", 0.1512, 0.2845, 0.0711], ["O", 0.4286, 0.3511, 0.7979], ["O", 0.4969, 0.5634, 0.8648], ["O", 0.5124, 0.5837, 0.4013], ["O", 0.1497, 0.6818, 0.5384], ["O", 0.574, 0.9931, 0.2145], ["Ba", 0.8331, 0.3793, 0.3248], ["O", 0.3625, 0.7999, 0.3148], ["O", 0.667, 0.7068, 0.5346], ["O", 0.065, 0.9224, 0.1561], ["Sc", 0.3117, 0.4718, 0.1278], ["Ba", 0.9769, 0.0588, 0.036], ["O", 0.1907, 0.1222, 0.6671], ["Sc", 0.5952, 0.4213, 0.8527], ["Ba", 0.0944, 0.4806, 0.8198], ["Ba", 0.3279, 0.2678, 0.6045], ["O", 0.4326, 0.1759, 0.4592], ["Sc", 0.6629, 0.1281, 0.1887], ["Sc", 0.3774, 0.478, 0.4147], ["O", 0.2388, 0.3874, 0.4309], ["Ba", 0.6085, 0.276, 0.4874], ["O", 0.0039, 0.357, 0.048], ["O", 0.0016, 0.4665, 0.4215], ["Sc", 0.1499, 0.0175, 0.2643], ["Sc", 0.4266, 0.5067, 0.7202], ["O", 0.757, 0.4778, 0.8785], ["O", 0.1365, 0.1538, 0.1529], ["O", 0.6072, 0.1662, 0.047], ["O", 0.3087, 0.0203, 0.246], ["Sc", 0.7367, 0.8575, 0.5123], ["Ba", 0.4579, 0.9698, 0.4078], ["O", 0.9921, 0.053, 0.8026], ["Sc", 0.7565, 0.8773, 0.9563], ["O", 0.1439, 0.8648, 0.3609], ["Ba", 0.6088, 0.6361, 0.0441], ["O", 0.4224, 0.4252, 0.2554], ["Ba", 0.878, 0.0662, 0.3686], ["Ba", 0.5788, 0.7893, 0.7432], ["Sc", 0.2664, 0.6979, 0.6531], ["Ba", 0.9993, 0.8303, 0.781], ["Ba", 0.0531, 0.2838, 0.5101], ["Ba", 0.9415, 0.6591, 0.5113], ["O", 0.2805, 0.6007, 0.3493], ["O", 0.2678, 0.5502, 0.7369], ["O", 0.953, 0.6005, 0.9984], ["Sc", 0.6775, 0.6261, 0.3566], ["Ba", 0.4296, 0.995, 0.0688], ["O", 0.7293, 0.7323, 0.8816], ["O", 0.6749, 0.2569, 0.8227], ["Sc", 0.5799, 0.5664, 0.5561], ["O", 0.7163, 0.4934, 0.4669], ["O", 0.6948, 0.0036, 0.872], ["O", 0.1857, 0.243, 0.9015], ["O", 0.0616, 0.6095, 0.2325], ["Ba", 0.7938, 0.3186, 0.0039], ["Sc", 0.5958, 0.1344, 0.891], ["O", 0.5831, 0.7275, 0.2535], ["O", 0.2051, 0.7929, 0.7758], ["O", 0.6105, 0.4744, 0.6906], ["Sc", 0.0538, 0.5125, 0.0947], ["O", 0.6891, 0.5101, 0.2257], ["O", 0.3927, 0.6204, 0.1226], ["Sc", 0.4368, 0.6639, 0.2778], ["Sc", 0.5744, 0.3988, 0.188], ["O", 0.7017, 0.9617, 0.3912], ["O", 0.7882, 0.7497, 0.3431], ["O", 0.8337, 0.2386, 0.4924], ["O", 0.8903, 0.8887, 0.572]]}, "run_times": ["r²SCAN and HSE06 on the channel's crystal in our DFT code (4 atoms): 11 s on 16 vCPUs (Intel Xeon).", "melt and quench of the insulator on the channel with PET-MAD, 10 runs (276 atoms): 1,016 to 2,863 s each on 16 vCPUs (AMD EPYC, Intel Xeon).", "r²SCAN relaxation of the stack in our DFT code, 10 runs (366 atoms): 542 to 1,693 s each on 16 vCPUs (Intel Xeon).", "melt, quench and vibrations of the glass with PET-MAD, on its energy's gradient, 6 runs (99 atoms): 3,218 to 3,469 s each on 4 vCPUs (AMD EPYC).", "r²SCAN relaxation of the glass in our DFT code, 6 runs (99 atoms): 123 to 470 s each on 16 vCPUs (AMD EPYC, Intel Xeon).", "levels of the glass in our DFT code, once with HSE06 and twice with dielectric-dependent PBE0, 6 runs (99 atoms): 305 to 366 s each on 16 vCPUs (AMD EPYC)."]}